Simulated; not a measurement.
{"material": "amorphous SiO₂/largely crystalline HfO₂ with an oxide layer of 50% Tl and 50% Y", "family": "dipole layers between amorphous silica and largely crystalline hafnia", "design": {"dopant": "Y", "codopant": "Tl", "share": 50}, "added_cations_1e14_per_cm2": {"Tl": 3.63, "Y": 3.63}, "method": "Learned potentials made this structure. NEP89 quenched the two films, and PET-MAD relaxed them, and then, with every mass set to 25 u, melted the middle of the stack at 5000 K, held it at 3200 K for 4.5 ps, cooled it to 1400 K in 9 ps and then to 100 K, and relaxed it. r²SCAN at 500 eV (PAW, Γ point, dipole correction) then relaxed it for up to 12 steps, towards 0.12 eV/Å. Atoms tagged 0 stayed where the potentials put them, and those tagged 2 moved as one body. The undoped stacks' and crystalline oxides' values were calculated beforehand in the DFT code, with the same PAW files. A threshold shift is the vacuum step of a blank, which is the same stack with a layer of HfO₂, less this stack's.", "check_against_measurements": "This method missed its check: for six elements, differences between mean shifts were 0.32 V off, where 0.25 was allowed and predicting no change gives 0.44. That supports a large change's direction, and not its size. The other quantities are unchecked. No measured shift was compared for Tl. Measured with Y alone, in other stacks: −0.14 V for 0.1 nm of its oxide, and −0.22 V for 0.7 nm (Zheng et al., IEEE Transactions on Electron Devices, 2022).", "limits": "There is no silicon channel, gate metal or fixed charge, and the layer was put at the interface by hand. The potentials have no explicit long-range electrostatics. PET-MAD's energies favour large dipoles more than r²SCAN's do, so it probably exaggerates differences between layers. The slab's free faces can set its gap. The melt's height is fixed by an assumed volume for each oxide, which the added thickness mostly repeats.", "note": "This is one small glass. Its step scatters from glass to glass by 0.6 to 1.2 V, depending on the layer, so only the mean of many is a prediction. A state's shares are as the DFT code divides it among the atoms, and another division would give other shares.", "zero_of_the_shifts": "The blank only adds HfO₂ to HfO₂, which should shift nothing, yet its vacuum step lies 0.26 ± 0.05 V from that of the stack with no layer, for an unknown cause. So the zero of these shifts is unsure by about that much, and those from the blank were mostly more negative than the measured ones.", "threshold_shift_of_all_cells_V": {"mean": -0.823, "standard_error": 0.08, "cells": 124, "mean_from_the_stack_with_no_layer": -0.56}, "r2SCAN": {"vacuum_step_hafnia_less_silica_eV": -0.407, "slab_gap_eV": 4.085, "highest_filled_state_shares": {"O": 0.67, "Si": 0.02, "Hf": 0.02, "Tl": 0.28, "Y": 0.02}, "lowest_empty_state_shares": {"O": 0.4, "Si": 0.0, "Hf": 0.58, "Tl": 0.0, "Y": 0.01}, "threshold_shift_V": -1.011, "largest_force_left_eV_per_angstrom": 0.096, "dopants": {"Tl": {"effective_coordination_number": 4.91, "oxygen_bond_angstrom": 2.8, "share_of_its_oxygens_on_Si": 0.9, "share_of_its_oxygens_on_Hf": 0.25}, "Y": {"effective_coordination_number": 4.97, "oxygen_bond_angstrom": 2.268, "share_of_its_oxygens_on_Si": 0.61, "share_of_its_oxygens_on_Hf": 0.5}}, "Si_O_Si_bridges": 40, "oxygens_on_one_Si": 16, "O_O_bonds": 0}, "structure_from_the_learned_potentials": {"cell_angstrom": [10.5, 10.5, 29.0], "elements": "O O O O O O Si O O O O O Si Si O O Si O O Si O O Si Si O O O Si O Si Si O O O O O Si O O O Si O O Si Si Si O Si Si Si Si Si O O Si Si O O O O O Si O O Si O O O O O O O Hf O Hf Hf O Hf Hf Hf O Hf O O O O O O O Hf Hf O Hf Hf O O O O Hf O O O Hf O O O O Hf O O O O O Hf O O O Hf Hf Hf O Hf O O O Hf Hf O O O O O O O O O O Hf Hf O O O Hf O Tl Tl O O Y Y O Y O Y Tl Tl O O O O", "tags": "1101110100001111010000111111010101100110101000101111100111111001100000012111212122221221212121112122112121121112211121111222212211221222212111221111111111111111", "positions_angstrom": [[2.52, 1.796, 14.264], [2.729, 9.699, 9.825], [5.738, 10.232, 6.157], [1.68, 0.006, 16.291], [0.449, 3.205, 13.16], [4.352, 1.148, 10.61], [6.43, 6.566, 7.385], [8.907, 4.995, 12.736], [1.25, 0.537, 7.27], [0.655, 1.933, 5.149], [3.642, 8.702, 6.595], [6.142, 5.999, 8.907], [4.771, 4.711, 12.432], [6.024, 6.386, 10.499], [10.058, 1.342, 8.949], [5.007, 0.896, 13.182], [0.728, 7.141, 7.786], [2.202, 1.786, 9.361], [9.621, 7.134, 5.239], [8.644, 1.46, 8.124], [10.139, 5.967, 7.543], [3.02, 0.403, 5.477], [9.324, 3.4, 12.988], [7.108, 2.69, 17.046], [0.667, 3.096, 15.732], [10.096, 6.267, 10.827], [8.515, 3.101, 14.307], [0.349, 10.139, 15.406], [0.461, 9.756, 5.044], [3.908, 7.46, 12.376], [0.999, 1.764, 8.306], [5.306, 5.009, 10.936], [2.16, 6.698, 7.133], [1.266, 7.587, 9.252], [6.42, 2.442, 11.45], [4.944, 6.432, 6.67], [1.363, 0.512, 5.653], [7.699, 2.251, 9.162], [6.324, 3.149, 15.764], [7.773, 0.113, 7.898], [3.379, 0.636, 9.47], [8.379, 9.39, 5.727], [8.072, 4.437, 10.324], [7.14, 9.61, 6.784], [4.124, 10.233, 6.534], [3.674, 7.267, 7.306], [3.954, 8.492, 13.576], [10.28, 2.947, 6.134], [8.699, 5.65, 11.219], [1.005, 2.224, 14.379], [2.718, 8.088, 9.813], [7.74, 2.886, 10.643], [0.02, 4.116, 18.152], [0.056, 8.493, 7.19], [9.87, 8.713, 5.738], [4.961, 1.882, 11.942], [7.306, 4.074, 18.013], [2.604, 7.666, 11.366], [4.092, 3.239, 12.307], [3.658, 5.874, 12.784], [9.42, 9.855, 16.203], [9.252, 5.818, 6.187], [8.962, 2.128, 6.672], [5.137, 7.551, 11.264], [0.203, 4.394, 16.521], [9.746, 4.379, 5.543], [3.961, 7.389, 8.901], [6.796, 8.162, 7.448], [7.65, 5.815, 6.592], [4.055, 0.388, 8.028], [0.745, 3.134, 7.45], [7.488, 6.736, 11.143], [5.262, 6.546, 22.426], [1.348, 5.553, 16.512], [5.102, 0.124, 18.245], [8.775, 5.474, 18.711], [5.262, 2.662, 23.899], [7.073, 8.265, 19.824], [3.512, 3.958, 23.529], [1.81, 0.166, 18.487], [1.762, 2.662, 23.902], [7.013, 9.209, 23.527], [0.012, 0.179, 22.141], [7.012, 2.708, 21.945], [8.017, 7.304, 15.319], [5.265, 7.914, 23.897], [5.262, 10.354, 23.951], [5.307, 9.338, 19.875], [3.51, 2.707, 21.944], [1.884, 5.517, 18.588], [3.512, 9.208, 23.527], [5.137, 10.071, 16.258], [7.01, 3.958, 23.529], [0.031, 2.765, 19.819], [7.078, 9.57, 18.035], [3.544, 4.306, 18.189], [3.512, 0.18, 22.137], [8.404, 1.76, 16.983], [8.76, 6.544, 22.427], [0.016, 7.958, 21.94], [3.434, 9.422, 18.207], [8.667, 1.529, 20.109], [0.012, 9.206, 23.528], [1.764, 4.019, 19.964], [3.513, 5.43, 22.14], [10.404, 6.726, 18.348], [5.362, 4.104, 19.889], [1.762, 6.544, 22.425], [0.131, 1.384, 18.356], [3.505, 6.793, 18.35], [7.164, 6.839, 18.333], [8.763, 7.913, 23.898], [8.762, 10.355, 23.956], [6.956, 2.833, 19.899], [5.255, 1.559, 20.346], [1.753, 6.775, 20.248], [0.013, 2.706, 21.947], [9.008, 0.113, 18.142], [0.05, 8.169, 19.85], [3.564, 2.869, 19.769], [1.781, 9.32, 20.105], [5.263, 1.295, 22.426], [3.513, 7.957, 21.942], [1.762, 5.104, 23.952], [5.262, 5.104, 23.954], [5.188, 5.604, 18.438], [1.762, 1.294, 22.429], [8.764, 2.663, 23.902], [9.304, 5.19, 16.269], [8.796, 4.067, 20.097], [8.758, 5.104, 23.955], [7.011, 5.43, 22.139], [0.598, 8.706, 14.673], [7.016, 7.959, 21.941], [1.762, 7.912, 23.896], [7.015, 0.182, 22.139], [1.763, 10.353, 23.954], [3.53, 8.198, 19.836], [0.011, 3.958, 23.531], [1.787, 1.525, 20.274], [5.293, 6.82, 20.214], [8.76, 6.788, 20.319], [8.764, 1.295, 22.43], [0.01, 5.43, 22.141], [7.556, 0.824, 14.356], [3.806, 4.008, 15.433], [8.82, 9.326, 19.88], [8.96, 2.49, 11.669], [7.364, 5.018, 14.973], [6.385, 8.081, 16.359], [6.221, 1.874, 18.151], [3.673, 10.432, 14.639], [0.069, 0.874, 14.361], [10.025, 7.477, 16.112], [10.359, 8.558, 11.776], [1.551, 4.72, 10.908], [5.924, 4.874, 13.49], [5.603, 6.023, 16.484], [0.181, 9.317, 18.185], [3.473, 1.479, 18.281]]}, "structure_after_r2SCAN": {"cell_angstrom": [10.5, 10.5, 29.0], "elements": "O O O O O O Si O O O O O Si Si O O Si O O Si O O Si Si O O O Si O Si Si O O O O O Si O O O Si O O Si Si Si O Si Si Si Si Si O O Si Si O O O O O Si O O Si O O O O O O O Hf O Hf Hf O Hf Hf Hf O Hf O O O O O O O Hf Hf O Hf Hf O O O O Hf O O O Hf O O O O Hf O O O O O Hf O O O Hf Hf Hf O Hf O O O Hf Hf O O O O O O O O O O Hf Hf O O O Hf O Tl Tl O O Y Y O Y O Y Tl Tl O O O O", "tags": "1101110100001111010000111111010101100110101000101111100111111001100000012111212122221221212121112122112121121112211121111222212211221222212111221111111111111111", "positions_angstrom": [[2.592, 1.139, 14.215], [2.659, 9.625, 9.789], [5.738, 10.232, 6.157], [1.814, -0.844, 16.24], [0.486, 2.474, 13.143], [4.354, 0.948, 10.632], [6.43, 6.566, 7.385], [9.026, 4.438, 12.834], [1.25, 0.537, 7.27], [0.655, 1.933, 5.149], [3.642, 8.702, 6.595], [6.142, 5.999, 8.907], [4.9, 4.426, 12.422], [6.177, 6.14, 10.541], [10.053, 1.361, 8.943], [5.138, 0.56, 13.171], [0.728, 7.141, 7.786], [2.204, 1.738, 9.366], [9.621, 7.134, 5.239], [8.644, 1.46, 8.124], [10.139, 5.967, 7.543], [3.02, 0.403, 5.477], [9.393, 2.806, 12.948], [7.156, 1.779, 17.035], [0.627, 2.183, 15.71], [10.235, 5.972, 11.128], [8.534, 2.388, 14.203], [0.478, 9.305, 15.361], [0.461, 9.756, 5.044], [4.007, 7.178, 12.326], [0.999, 1.764, 8.306], [5.488, 4.73, 10.936], [2.16, 6.698, 7.133], [1.236, 7.495, 9.288], [6.475, 2.18, 11.459], [4.944, 6.432, 6.67], [1.363, 0.512, 5.653], [7.627, 2.216, 9.099], [6.407, 2.262, 15.735], [7.773, 0.113, 7.898], [3.352, 0.553, 9.473], [8.379, 9.39, 5.727], [8.218, 4.192, 10.401], [7.14, 9.61, 6.784], [4.124, 10.233, 6.534], [3.674, 7.267, 7.306], [4.088, 8.109, 13.597], [10.28, 2.947, 6.134], [8.831, 5.307, 11.413], [1.046, 1.445, 14.314], [2.699, 8.015, 9.818], [7.77, 2.654, 10.638], [0.118, 3.135, 18.152], [0.056, 8.493, 7.19], [9.87, 8.713, 5.738], [5.034, 1.595, 11.974], [7.352, 3.159, 18.015], [2.714, 7.536, 11.353], [4.186, 2.965, 12.344], [3.745, 5.582, 12.668], [9.56, 9.075, 16.18], [9.252, 5.818, 6.187], [8.962, 2.128, 6.672], [5.264, 7.285, 11.273], [0.272, 3.486, 16.539], [9.746, 4.379, 5.543], [3.961, 7.389, 8.901], [6.796, 8.162, 7.448], [7.65, 5.815, 6.592], [4.055, 0.388, 8.028], [0.745, 3.134, 7.45], [7.621, 6.409, 11.281], [5.388, 5.484, 22.415], [1.484, 4.568, 16.53], [5.233, -0.824, 18.329], [8.89, 4.498, 18.708], [5.388, 1.6, 23.888], [7.216, 7.269, 19.842], [3.638, 2.896, 23.518], [1.937, -0.843, 18.456], [1.888, 1.601, 23.89], [7.139, 8.147, 23.516], [0.138, -0.883, 22.13], [7.138, 1.646, 21.934], [8.097, 6.483, 15.443], [5.39, 6.852, 23.886], [5.388, 9.292, 23.94], [5.432, 8.298, 19.903], [3.636, 1.645, 21.933], [2.022, 4.507, 18.596], [3.638, 8.147, 23.516], [5.308, 9.272, 16.298], [7.136, 2.896, 23.518], [0.156, 1.761, 19.81], [7.19, 8.623, 18.076], [3.688, 3.298, 18.202], [3.638, -0.882, 22.126], [8.464, 0.858, 17.01], [8.886, 5.482, 22.416], [0.142, 6.897, 21.929], [3.593, 8.432, 18.204], [8.768, 0.496, 20.059], [0.138, 8.144, 23.517], [1.878, 2.992, 19.952], [3.639, 4.369, 22.129], [10.544, 5.727, 18.364], [5.478, 3.077, 19.941], [1.888, 5.482, 22.414], [0.258, 0.387, 18.353], [3.635, 5.784, 18.35], [7.291, 5.876, 18.343], [8.888, 6.851, 23.887], [8.888, 9.293, 23.945], [7.084, 1.836, 19.892], [5.38, 0.494, 20.312], [1.884, 5.747, 20.25], [0.139, 1.644, 21.936], [9.11, -0.82, 18.154], [0.178, 7.16, 19.84], [3.683, 1.852, 19.767], [1.895, 8.298, 20.06], [5.389, 0.233, 22.415], [3.639, 6.896, 21.931], [1.888, 4.042, 23.941], [5.388, 4.042, 23.942], [5.332, 4.587, 18.475], [1.888, 0.232, 22.418], [8.889, 1.602, 23.891], [9.391, 4.323, 16.328], [8.904, 3.044, 20.073], [8.884, 4.042, 23.944], [7.137, 4.368, 22.128], [0.638, 7.844, 14.649], [7.142, 6.897, 21.93], [1.888, 6.851, 23.885], [7.14, -0.88, 22.128], [1.889, 9.292, 23.943], [3.66, 7.18, 19.83], [0.137, 2.896, 23.52], [1.91, 0.491, 20.261], [5.419, 5.781, 20.213], [8.888, 5.772, 20.32], [8.89, 0.234, 22.419], [0.136, 4.369, 22.13], [7.681, 0.079, 14.276], [3.84, 3.412, 15.374], [8.968, 8.321, 19.871], [9.008, 2.073, 11.538], [7.419, 4.22, 15.054], [6.406, 7.203, 16.4], [6.259, 0.973, 18.128], [3.93, 9.959, 14.7], [0.222, 0.019, 14.266], [10.108, 6.685, 16.197], [10.391, 8.287, 12.049], [1.686, 4.508, 10.978], [6.005, 4.56, 13.536], [5.7, 5.101, 16.515], [0.276, 8.287, 18.109], [3.568, 0.486, 18.275]]}, "run_times": ["melt and quench of 2 cells with the learned potential PET-MAD, 64 runs (160 atoms): 2,143 to 5,660 s each on 4 vCPUs (AMD EPYC, Intel Xeon).", "r²SCAN relaxation, 124 runs (160 atoms): 97 to 1,588 s each on 16 vCPUs (AMD EPYC, Intel Xeon).", "HSE06 single point, 4 runs (160 atoms): 531 to 1,010 s each on 16 vCPUs (AMD EPYC, Intel Xeon)."]}